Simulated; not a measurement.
{"formula": "LaCuHf2N4", "space_group": "Cmcm", "property": "point defect", "of": {"defect": "Cu vacancy"}, "method": {"name": "DD-RSH-CAM supercell at one k-point, with the atoms held where r²SCAN left them after a search in PBEsol, and corrected for its size", "program": "VASP 6.6.1, with our DFT code for the band gap and the permittivities, and pydefect 0.10.1 for the correction"}, "notes": ["A shallow level's depth isn't the hybrid's own, since the model takes its mass and permittivity from the study in r²SCAN."], "caution": "Some of these results are doubtful; see the notes after them.", "values": {"host_band_gap_eV": 1.02, "stable_charges": [0, -1], "transition_levels": [{"charges": "0/-1", "above_valence_band_eV": 0.0, "below_conduction_band_eV": 1.02, "kind": "shallow acceptor"}]}, "structure": {"cell": {"a": 3.302, "b": 10.955, "c": 11.208}, "sites": [["La", "4c", 0, 0.1028, 0.25], ["Cu", "4c", 0, 0.8375, 0.25], ["Hf", "8f", 0, 0.3657, 0.0556], ["N", "4a", 0, 0, 0], ["N", "4c", 0, 0.4417, 0.25], ["N", "8f", 0, 0.2634, 0.6051]], "relaxed_in": "r²SCAN", "starting_structure": "a calculated one from the Alexandria database"}, "ground_state": {"method": "r²SCAN", "program": "our DFT code", "energy_above_hull_meV_per_atom": 38, "magnetic_order": "none"}, "notes_on_the_results": {"notes": ["Those differ slightly, which adds to the error of any difference between the runs, and can by itself fail a check.", "Charges from +1 to −1 were calculated, in a supercell of 80 atoms whose images lie 9.9 Å apart. There, at one mean-value k-point, away from Γ, VASP relaxed seven defect structures with PBEsol, and then, with r²SCAN, the best at each charge that the defect held. A relaxation stops, often at its first step in the second functional, once it is predicted to gain under 4 meV more in the first or 8 meV in the second, and that gain is counted. One that runs out of steps may have up to 50 meV left. The size correction (after Kumagai and Oba) uses a static permittivity of 37 to 90 by axis, from our DFT code's perturbation theory with r²SCAN. That functional gives this crystal a direct gap of only 0.50 eV, so the permittivity is a rough one, from a coarse k-mesh that avoids the points of high symmetry.", "VASP then ran DD-RSH-CAM on two of the defect's structures and on the perfect cell, with the atoms held. Those are the states that were stable in r²SCAN or might become so, and the hybrid hasn't tested any other charge. The valence-band top is the perfect cell's highest level, moved by r²SCAN's step from its k-point to the true top, and the gap of 1.0 eV is DD-RSH-CAM's by our DFT code. These values leave out spin–orbit coupling, which hardly changes the ground state's gap. DD-RSH-CAM's share of exact exchange falls from 100% at short range to 9% at long range, which is the inverse of the crystal's electronic permittivity, and is half way between at 0.3 Å. Where a band edge is made of d levels whose shell isn't full, DD-RSH-CAM's gap can be far too wide: by 1 to 3 eV in the monoxides from MnO to NiO (Liu et al., 2020, J. Phys.: Condens. Matter 32, 015502). In our tests it is 0.7 eV too wide in TiO₂, whose shell is empty, and in LiCoO₂, whose cobalt has no moment, it is 6.5 eV where HSE06 gives 4.2. In our tests DD-RSH-CAM gives Cu₂O its measured gap, but makes those of CuCl, CuBr and CuI 0.5 to 0.8 eV too wide.", "As the Fermi level rises through the gap, the defect's charge goes from 0 to −1. (0/−1) is shallow: no deeper state of its hole was found, and a hydrogen-like model with a calculated band mass of 0.65 free-electron masses binds it by under 0.01 eV. No positive state was found to be stable in the gap.", "Counting from the valence-band top, the study from r²SCAN's energies, in HSE06's gap of 1.0 eV, has (0/−1) shallow, under 0.01 eV from the valence-band top by a hydrogen-like model.", "At a charge of −1, its 4 nearest N (at first 1.96 to 2.01 Å away) move by under 0.05 Å on average.", "In DD-RSH-CAM some of the charge is in a band at a charge of 0, so that state is left out.", "These further numbers aren't settled. A state at a charge of 0 isn't counted, since some of the charge is in a band. If it is counted, then by DD-RSH-CAM's own states, at 0 and −1, (0/−1) lies 0.05 eV inside the valence band. The energy of so spread a hole depends on the cell. At its one k-point, the perfect crystal's highest filled level lies 0.27 eV below the valence-band top, and the hole gains up to 0.17 eV by exchange with itself.", "The remaining notes are on the crystal's structure and ground state.", "In r²SCAN, a gap as narrow as this crystal's is often half the real one, or less."], "on_the_method": {"known_error": "This sort of defect wasn't checked systematically, but donors' levels deeper than 0.1 eV were 0.4 eV from measured ones on average, and anion vacancies' 0.2 eV."}}, "run_times": {"this_property": ["Our DFT code, r²SCAN DFPT permittivity and Born charges with their ground state (16 atoms, 192 k-points, further k-points of its own for the field's response): 90 s on 16 vCPUs (AMD EPYC).", "Our DFT code, RPA@r²SCAN dielectric matrix at one q-point with its ground state (16 atoms, 5 k-points, 846 empty bands, 150 eV screening cutoff): 39 s on 16 vCPUs (Intel Xeon).", "Our DFT code, DD-RSH-CAM single point (16 atoms, 96 k-points): 5.4 min on 16 vCPUs (Intel Xeon).", "Our DFT code, DD-RSH-CAM's screened stand-in single point with band energies (16 atoms, 96 k-points, bands at 2 k-points): 3.8 min on 16 vCPUs (Intel Xeon).", "Our DFT code, r²SCAN single point (16 atoms, 48 k-points): 12 s on 4 vCPUs (AMD EPYC).", "Our DFT code, HSE06 single point with band energies (16 atoms, 96 k-points, bands at 2 k-points): 3.9 min on 16 vCPUs (AMD EPYC).", "Our DFT code, r²SCAN single point with band energies (16 atoms, 96 k-points, bands at 4 k-points): 17 s on 4 vCPUs (AMD EPYC).", "Our DFT code, r²SCAN DFPT permittivity and Born charges with their ground state (16 atoms, 40 k-points): 3.6 min on 16 vCPUs (AMD EPYC).", "Our DFT code, r²SCAN DFPT Γ-point phonons with their ground state (16 atoms, 40 k-points): 23 min on 16 vCPUs (AMD EPYC).", "pydefect, finite-size charge corrections, 9 runs: 2 to 4 s each on 4 vCPUs, summing to 22 s.", "Its runs, timed or not, include those on the perfect crystal, and the semilocal search for the defect's structures."]}}